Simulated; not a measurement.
{"formula": "Ba6Sr2RhAu", "space_group": "Fm-3m", "property": "Bader charges", "method": {"name": "r²SCAN, with Bader's analysis of the density", "program": "our DFT code", "known_error": "In our tests on over 100 crystals, our DFT code's and VASP's mean charges of an element differed by 0.01 e in the median, and by about 0.3 e at most, in perchlorates, where our DFT code's match a calculation with all the electrons."}, "notes": ["A Bader charge is not an oxidation state: in a salt it's usually smaller, and in an alloy it also counts how the atoms share the space.", "Our own script averages the atoms' charges, and gives any maximum of the density on a bond between two like atoms of a non-metal or metalloid to those atoms.", "Electrons between the atoms, as in an electride, count as an atom's unless the density has a maximum there.", "The values leave out spin–orbit coupling."], "values": {"mean_charges_e": {"Ba": 0.84, "Sr": -0.79, "Rh": -2.0, "Au": -1.46}, "mean_basin_volumes_Å3": {"Ba": 42.8, "Sr": 87.4, "Rh": 44.4, "Au": 47.4}}, "structure": {"cell": {"a": 12.793}, "sites": [["Ba", "24e", 0.2408, 0, 0], ["Sr", "8c", 0.25, 0.25, 0.25], ["Rh", "4a", 0, 0, 0], ["Au", "4b", 0.5, 0.5, 0.5]], "relaxed_in": "r²SCAN", "starting_structure": "a calculated one from the Alexandria database"}, "ground_state": {"method": "r²SCAN", "program": "our DFT code", "energy_above_hull_meV_per_atom": 35, "magnetic_order": "none"}, "run_times": {"this_property": ["Our DFT code, r²SCAN single point with Bader charges (10 atoms, 6×6×6 k-mesh): 30 s on 4 vCPUs (AMD EPYC)."]}}